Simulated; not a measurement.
{"pair": "H–Cu", "atomic_numbers": [1, 29], "series": ["Short-range repulsion between H and another atom", "Short-range repulsion between Cu and another atom"], "about": "The energy of two neutral atoms as they're pushed together, over that of the separate atoms in the same method. It sets how an ion scatters and slows in plasma etching, sputtering and implantation. Each value is that of the lowest electronic state found with the nuclei at rest. A real collision can be too fast to stay in that state, and can eject electrons, and in a solid the neighbours change the last few eV.", "method": "All-electron calculations in PySCF, spin-unrestricted, with scalar relativity (spin-free X2C), Gaussian nuclei, density fitting and no spin–orbit coupling. The basis is Dyall's uncontracted all-electron triple-zeta one, to which we added even-tempered diffuse functions, and d and f functions in its gaps. It has no counterpoise correction. Of the functionals, r²SCAN is the main one, and only ωB97M-V has a term for dispersion.", "search": "At each distance r²SCAN searched the spins and the numbers of filled σ, π, δ and φ orbitals, in the like double-zeta basis, with real orbitals and the symmetry C2v. It moved one electron at a time, tried the neighbouring distances' configurations and orbitals, and tried opposite spins on the two atoms. The other methods ranked up to twelve of its configurations within 2 eV of its lowest, in that basis. Its own lowest few and each of theirs were then run in the triple-zeta basis, where each method gives its lowest. They all start from r²SCAN's orbitals, so they can miss a state that it puts higher or lacks, as where Hartree–Fock would part the two spins further, or slide into another of the same symmetry. No solution's stability was tested, so one may be a saddle point, and too high. For each free atom, up to eight within 2 eV were run in every method. A d-block atom was also run from every high-spin filling of its s and d orbitals, and of their hybrids. Under about 100 eV, Hartree–Fock then made a like search of its own for the pair, and gives the lower of its two results. MP2 and CCSD(T) weren't run on that search's states.", "correlated_methods": "CCSD(T) is unrestricted MP2 in the triple-zeta basis, plus the difference between CCSD(T) and MP2 in the double-zeta one, without its highest empty orbitals. For the pair it's the lowest over the configurations that are lowest in r²SCAN, ωB97M-V or MP2. A run with an amplitude over 0.6 has broken down, and isn't counted, for the pair or for an atom. CCSD(T) also needs the same Hartree–Fock determinant in both bases. So under 100 eV it isn't given where a jump in the difference between their MP2 correlation energies suggests otherwise, as at about 0.2% of points. MP2 and CCSD(T) correlate all 30 electrons.", "formulas": "ZBL, Kr–C and Molière aren't calculations of this pair. They're the general screened Coulomb formulas that simulators of sputtering and implantation use, with the last two on Firsov's screening length, as in SDTrimSP's manual (Mutzke et al., report IPP 2019-02).", "numerical_checks": "A sample of 89 pairs was searched again, about twice as widely. Atoms with open d shells are the hardest to search, and there is one such atom in 39 of those pairs, and two in 14. Of the sample's 1845 distances, the second search was over 0.05 eV lower at 5 (at worst by 0.08 eV, for Mg–La at 2.2 Å, or 4% of its energy of 2.11 eV), and the first at 4 (at worst by 0.12 eV, for Br–Zr at 2 Å, or 7.1% of its energy of -1.67 eV). At 24 test geometries of 12 pairs, a much finer grid, exact integrals on the same density, and dropping fewer nearly dependent functions each moved r²SCAN's repulsion by at most 0.004 eV, and at most 0.7%.", "lab_check": "This sort of pair hasn't been checked against measurements, which we have only for pairs of noble gases. Pairs of noble gases missed our check against 26 curves of 14 pairs, which were fitted to the scattering of fast beams between 1954 and 1974, and mostly come from one review (Leonas, Sov. Phys. Usp. 15, 266 (1973)). At the middles of those curves, from 0.4 to 78 eV, r²SCAN's closest approach is off by a mean 5.4% (the mark was 5%, the signed mean is +3.7% and the worst 13%), CCSD(T)'s by 5.4% and the ZBL formula's by 9.7%. In its changes between pairs, of a mean 0.61 Å, r²SCAN is off by 21% (the mark was a third), with the right sign in 219 of the 222 over 0.1 Å.", "free_atoms_in_r²SCAN": {"H": {"spin": 1, "highest_filled_level_eV": -8.03}, "Cu": {"spin": 1, "highest_filled_level_eV": -4.91}}, "energies_eV": [{"distance_Å": 0.05, "r²SCAN": 5742.3, "LDA": 5742.5, "PBE0": 5742.4, "ωB97M-V": 5742.6, "Hartree–Fock": 5743.1, "MP2": 5743.0, "CCSD(T)": 5742.2, "ZBL": 5872.2, "Kr–C": 5955.8, "Molière": 5666.4}, {"distance_Å": 0.07, "r²SCAN": 3616.4, "LDA": 3616.5, "PBE0": 3616.4, "ωB97M-V": 3616.5, "Hartree–Fock": 3617.0, "MP2": 3617.0, "CCSD(T)": 3616.2, "ZBL": 3719.1, "Kr–C": 3770.4, "Molière": 3586.9}, {"distance_Å": 0.1, "r²SCAN": 2130.3, "LDA": 2130.2, "PBE0": 2130.2, "ωB97M-V": 2130.2, "Hartree–Fock": 2130.7, "MP2": 2130.8, "CCSD(T)": 2130.0, "ZBL": 2206.3, "Kr–C": 2231.5, "Molière": 2128.7}, {"distance_Å": 0.125, "r²SCAN": 1496.4, "LDA": 1496.1, "PBE0": 1496.3, "ωB97M-V": 1496.3, "Hartree–Fock": 1496.8, "MP2": 1497.0, "CCSD(T)": 1496.1, "ZBL": 1553.5, "Kr–C": 1568.7, "Molière": 1499.5}, {"distance_Å": 0.15, "r²SCAN": 1101.9, "LDA": 1101.5, "PBE0": 1101.8, "ωB97M-V": 1101.9, "Hartree–Fock": 1102.3, "MP2": 1102.5, "CCSD(T)": 1101.7, "ZBL": 1147.5, "Kr–C": 1158.0, "Molière": 1108.5}, {"distance_Å": 0.2, "r²SCAN": 644.9, "LDA": 644.6, "PBE0": 644.8, "ωB97M-V": 644.8, "Hartree–Fock": 645.1, "MP2": 645.6, "CCSD(T)": 644.6, "ZBL": 686.5, "Kr–C": 695.0, "Molière": 667.3}, {"distance_Å": 0.25, "r²SCAN": 398.3, "LDA": 398.2, "PBE0": 398.3, "ωB97M-V": 398.2, "Hartree–Fock": 398.3, "MP2": 399.0, "CCSD(T)": 398.0, "ZBL": 444.6, "Kr–C": 453.7, "Molière": 438.4}, {"distance_Å": 0.3, "r²SCAN": 255.0, "LDA": 255.1, "PBE0": 255.0, "ωB97M-V": 254.9, "Hartree–Fock": 254.9, "MP2": 255.7, "CCSD(T)": 254.7, "ZBL": 303.5, "Kr–C": 312.9, "Molière": 305.9}, {"distance_Å": 0.35, "r²SCAN": 168.4, "LDA": 168.5, "PBE0": 168.5, "ωB97M-V": 168.4, "Hartree–Fock": 168.4, "MP2": 169.1, "CCSD(T)": 168.1, "ZBL": 215.1, "Kr–C": 224.3, "Molière": 223.1}, {"distance_Å": 0.4, "r²SCAN": 114.5, "LDA": 114.5, "PBE0": 114.5, "ωB97M-V": 114.4, "Hartree–Fock": 114.6, "MP2": 115.2, "CCSD(T)": 114.2, "ZBL": 157.0, "Kr–C": 165.5, "Molière": 168.2}, {"distance_Å": 0.45, "r²SCAN": 79.86, "LDA": 79.74, "PBE0": 79.89, "ωB97M-V": 79.78, "Hartree–Fock": 80.07, "MP2": 80.48, "CCSD(T)": 79.57, "ZBL": 117.3, "Kr–C": 124.8, "Molière": 130.1}, {"distance_Å": 0.5, "r²SCAN": 56.88, "LDA": 56.64, "PBE0": 56.91, "ωB97M-V": 56.82, "Hartree–Fock": 57.3, "MP2": 57.46, "CCSD(T)": 56.63, "ZBL": 89.38, "Kr–C": 95.84, "Molière": 102.7}, {"distance_Å": 0.6, "r²SCAN": 30.01, "LDA": 29.62, "PBE0": 30.13, "ωB97M-V": 30.03, "Hartree–Fock": 30.99, "MP2": 30.54, "CCSD(T)": 29.92, "ZBL": 54.4, "Kr–C": 58.99, "Molière": 66.85}, {"distance_Å": 0.7, "r²SCAN": 15.94, "LDA": 15.48, "PBE0": 16.17, "ωB97M-V": 16.05, "Hartree–Fock": 17.45, "MP2": 16.41, "CCSD(T)": 16.01, "ZBL": 34.78, "Kr–C": 37.97, "Molière": 45.33}, {"distance_Å": 0.8, "r²SCAN": 7.936, "LDA": 7.45, "PBE0": 8.245, "ωB97M-V": 8.093, "Hartree–Fock": 9.834, "MP2": 8.311, "CCSD(T)": 8.111, "ZBL": 23.09, "Kr–C": 25.32, "Molière": 31.58}, {"distance_Å": 0.9, "r²SCAN": 3.178, "LDA": 2.691, "PBE0": 3.531, "ωB97M-V": 3.354, "Hartree–Fock": 5.299, "MP2": 3.446, "CCSD(T)": 3.405, "ZBL": 15.78, "Kr–C": 17.36, "Molière": 22.43}, {"distance_Å": 1.0, "r²SCAN": 0.326, "LDA": -0.155, "PBE0": 0.692, "ωB97M-V": 0.496, "Hartree–Fock": 2.528, "MP2": 0.507, "CCSD(T)": 0.566, "ZBL": 11.04, "Kr–C": 12.18, "Molière": 16.17}, {"distance_Å": 1.1, "r²SCAN": -1.355, "LDA": -1.826, "PBE0": -0.995, "ωB97M-V": -1.205, "Hartree–Fock": 0.826, "MP2": -1.219, "CCSD(T)": -1.124, "ZBL": 7.865, "Kr–C": 8.715, "Molière": 11.78}, {"distance_Å": 1.2, "r²SCAN": -2.299, "LDA": -2.761, "PBE0": -1.959, "ωB97M-V": -2.177, "Hartree–Fock": -0.205, "MP2": -2.17, "CCSD(T)": -2.087, "ZBL": 5.695, "Kr–C": 6.332, "Molière": 8.656}], "closest_approach": {"about": "The turning point of a head-on collision with that energy in the centre-of-mass frame, by interpolating each method's energies.", "values": [{"energy_eV": 1, "distance_Å": {"r²SCAN": 0.971, "LDA": 0.953, "PBE0": 0.986, "ωB97M-V": 0.978, "Hartree–Fock": 1.088, "MP2": 0.979, "CCSD(T)": 0.981, "ZBL": 1.817, "Kr–C": 1.852, "Molière": 1.957}, "formulas'_errors_in_%_of_r²SCAN's_distance": {"ZBL": 87.1, "Kr–C": 90.7, "Molière": 101.5}, "of_the_methods_but_Hartree–Fock": {"spread_in_%_of_r²SCAN's_distance": 3.4, "against_ZBL": "all stop the atoms closer together"}}, {"energy_eV": 3, "distance_Å": {"r²SCAN": 0.905, "LDA": 0.892, "PBE0": 0.915, "ωB97M-V": 0.91, "Hartree–Fock": 0.979, "MP2": 0.912, "CCSD(T)": 0.912, "ZBL": 1.412, "Kr–C": 1.45, "Molière": 1.561}, "formulas'_errors_in_%_of_r²SCAN's_distance": {"ZBL": 56.0, "Kr–C": 60.2, "Molière": 72.5}, "of_the_methods_but_Hartree–Fock": {"spread_in_%_of_r²SCAN's_distance": 2.6, "against_ZBL": "all stop the atoms closer together"}}, {"energy_eV": 10, "distance_Å": {"r²SCAN": 0.769, "LDA": 0.762, "PBE0": 0.773, "ωB97M-V": 0.771, "Hartree–Fock": 0.797, "MP2": 0.774, "CCSD(T)": 0.771, "ZBL": 1.029, "Kr–C": 1.058, "Molière": 1.153}, "formulas'_errors_in_%_of_r²SCAN's_distance": {"ZBL": 33.8, "Kr–C": 37.7, "Molière": 50.0}, "of_the_methods_but_Hartree–Fock": {"spread_in_%_of_r²SCAN's_distance": 1.6, "against_ZBL": "all stop the atoms closer together"}}, {"energy_eV": 30, "distance_Å": {"r²SCAN": 0.6, "LDA": 0.598, "PBE0": 0.601, "ωB97M-V": 0.6, "Hartree–Fock": 0.605, "MP2": 0.603, "CCSD(T)": 0.6, "ZBL": 0.735, "Kr–C": 0.757, "Molière": 0.815}, "formulas'_errors_in_%_of_r²SCAN's_distance": {"ZBL": 22.5, "Kr–C": 26.2, "Molière": 35.8}, "of_the_methods_but_Hartree–Fock": {"spread_in_%_of_r²SCAN's_distance": 0.8, "against_ZBL": "all stop the atoms closer together"}}, {"energy_eV": 100, "distance_Å": {"r²SCAN": 0.4184, "LDA": 0.4184, "PBE0": 0.4185, "ωB97M-V": 0.4183, "Hartree–Fock": 0.4186, "MP2": 0.4193, "CCSD(T)": 0.418, "ZBL": 0.4789, "Kr–C": 0.4917, "Molière": 0.506}, "formulas'_errors_in_%_of_r²SCAN's_distance": {"ZBL": 14.5, "Kr–C": 17.5, "Molière": 20.9}, "of_the_methods_but_Hartree–Fock": {"spread_in_%_of_r²SCAN's_distance": 0.3, "against_ZBL": "all stop the atoms closer together"}}, {"energy_eV": 300, "distance_Å": {"r²SCAN": 0.2813, "LDA": 0.2813, "PBE0": 0.2813, "ωB97M-V": 0.2813, "Hartree–Fock": 0.2813, "MP2": 0.2816, "CCSD(T)": 0.2812, "ZBL": 0.3016, "Kr–C": 0.3061, "Molière": 0.3029}, "formulas'_errors_in_%_of_r²SCAN's_distance": {"ZBL": 7.2, "Kr–C": 8.8, "Molière": 7.7}, "of_the_methods_but_Hartree–Fock": {"spread_in_%_of_r²SCAN's_distance": 0.1, "against_ZBL": "all stop the atoms closer together"}}, {"energy_eV": 1000, "distance_Å": {"r²SCAN": 0.1584, "LDA": 0.1584, "PBE0": 0.1584, "ωB97M-V": 0.1584, "Hartree–Fock": 0.1585, "MP2": 0.1585, "CCSD(T)": 0.1584, "ZBL": 0.1624, "Kr–C": 0.1633, "Molière": 0.1593}, "formulas'_errors_in_%_of_r²SCAN's_distance": {"ZBL": 2.5, "Kr–C": 3.1, "Molière": 0.5}, "of_the_methods_but_Hartree–Fock": {"spread_in_%_of_r²SCAN's_distance": 0.1, "against_ZBL": "all stop the atoms closer together"}}, {"energy_eV": 3000, "distance_Å": {"r²SCAN": 0.0796, "LDA": 0.0796, "PBE0": 0.0796, "ωB97M-V": 0.0796, "Hartree–Fock": 0.0796, "MP2": 0.0796, "CCSD(T)": 0.0796, "ZBL": 0.0814, "Kr–C": 0.0821, "Molière": 0.0794}, "formulas'_errors_in_%_of_r²SCAN's_distance": {"ZBL": 2.2, "Kr–C": 3.1, "Molière": -0.4}, "of_the_methods_but_Hartree–Fock": {"spread_in_%_of_r²SCAN's_distance": 0.0, "against_ZBL": "all stop the atoms closer together"}}]}, "momentum_transfer_cross_section": {"about": "The classical scattering integral of 1 − cos θ over the impact area, at that energy in the centre-of-mass frame, by our own quadrature. A calculated curve counts only where it's positive, so the pair's attraction is left out. The nuclear stopping is the energy that the moving atom loses to one at rest, integrated over the impact area, and so is that area times half its loss in a head-on collision. It's for the elements' mean masses, and leaves out electronic stopping.", "values": [{"energy_eV": 100, "area_Å²": {"r²SCAN": 0.713, "LDA": 0.711, "PBE0": 0.712, "ωB97M-V": 0.712, "Hartree–Fock": 0.712, "MP2": 0.717, "CCSD(T)": 0.71, "ZBL": 0.973, "Kr–C": 1.03, "Molière": 1.14}, "formulas'_errors_in_%_of_r²SCAN's_area": {"ZBL": 36.5, "Kr–C": 44.6, "Molière": 60.3}, "nuclear_stopping": {"H on Cu": {"energy_in_the_laboratory_eV": 102, "eV_Å²": {"r²SCAN": 2.23, "ZBL": 3.04}}, "Cu on H": {"energy_in_the_laboratory_eV": 6404, "eV_Å²": {"r²SCAN": 140.0, "ZBL": 191.0}}}}, {"energy_eV": 300, "area_Å²": {"r²SCAN": 0.34, "LDA": 0.34, "PBE0": 0.34, "ωB97M-V": 0.34, "Hartree–Fock": 0.339, "MP2": 0.341, "CCSD(T)": 0.34, "ZBL": 0.414, "Kr–C": 0.432, "Molière": 0.441}, "formulas'_errors_in_%_of_r²SCAN's_area": {"ZBL": 21.8, "Kr–C": 27.1, "Molière": 29.7}, "nuclear_stopping": {"H on Cu": {"energy_in_the_laboratory_eV": 305, "eV_Å²": {"r²SCAN": 3.19, "ZBL": 3.88}}, "Cu on H": {"energy_in_the_laboratory_eV": 19212, "eV_Å²": {"r²SCAN": 201.0, "ZBL": 245.0}}}}, {"energy_eV": 1000, "area_Å²": {"r²SCAN": 0.125, "LDA": 0.125, "PBE0": 0.125, "ωB97M-V": 0.125, "Hartree–Fock": 0.125, "MP2": 0.125, "CCSD(T)": 0.125, "ZBL": 0.136, "Kr–C": 0.138, "Molière": 0.134}, "formulas'_errors_in_%_of_r²SCAN's_area": {"ZBL": 8.8, "Kr–C": 10.9, "Molière": 7.3}, "nuclear_stopping": {"H on Cu": {"energy_in_the_laboratory_eV": 1016, "eV_Å²": {"r²SCAN": 3.9, "ZBL": 4.24}}, "Cu on H": {"energy_in_the_laboratory_eV": 64042, "eV_Å²": {"r²SCAN": 246.0, "ZBL": 267.0}}}}, {"energy_eV": 3000, "area_Å²": {"r²SCAN": 0.0379, "LDA": 0.0379, "PBE0": 0.0379, "ωB97M-V": 0.0379, "Hartree–Fock": 0.0378, "MP2": 0.0379, "CCSD(T)": 0.0378, "ZBL": 0.0398, "Kr–C": 0.0404, "Molière": 0.0383}, "formulas'_errors_in_%_of_r²SCAN's_area": {"ZBL": 5.2, "Kr–C": 6.7, "Molière": 1.1}, "nuclear_stopping": {"H on Cu": {"energy_in_the_laboratory_eV": 3048, "eV_Å²": {"r²SCAN": 3.55, "ZBL": 3.73}}, "Cu on H": {"energy_in_the_laboratory_eV": 192125, "eV_Å²": {"r²SCAN": 224.0, "ZBL": 235.0}}}}]}, "electronic_states": {"about": "In r²SCAN. The screening is the energy as a share of the bare nuclei's repulsion. The spin is the excess of electrons with one spin over those with the other, or 2S. Where S² is well over S(S + 1), the determinant mixes several spin states, and its spin needn't be the true ground state's. Other methods' spins are given where their lowest configuration's differs. A dipole is positive if the second atom's end is. The next configuration's energy is over the lowest's, and is given only where one that was run lies within 1 eV. It has to differ in its numbers of σ, π, δ or φ electrons, or of doubly filled orbitals.", "values": [{"distance_Å": 0.05, "screening": 0.688, "electrons": "14 σ, 12 π, 4 δ", "spin": 0, "S²": 0.0, "highest_filled_level_eV": -6.03, "dipole_D": 0.33, "starts_tried": 4}, {"distance_Å": 0.07, "screening": 0.606, "electrons": "14 σ, 12 π, 4 δ", "spin": 0, "S²": 0.0, "highest_filled_level_eV": -6.0, "dipole_D": 0.42, "starts_tried": 5}, {"distance_Å": 0.1, "screening": 0.51, "electrons": "14 σ, 12 π, 4 δ", "spin": 0, "S²": 0.0, "highest_filled_level_eV": -5.96, "dipole_D": 0.47, "starts_tried": 5}, {"distance_Å": 0.125, "screening": 0.448, "electrons": "14 σ, 12 π, 4 δ", "spin": 0, "S²": 0.0, "highest_filled_level_eV": -5.94, "dipole_D": 0.51, "starts_tried": 5}, {"distance_Å": 0.15, "screening": 0.396, "electrons": "14 σ, 12 π, 4 δ", "spin": 0, "S²": 0.0, "highest_filled_level_eV": -5.93, "dipole_D": 0.55, "starts_tried": 5}, {"distance_Å": 0.2, "screening": 0.309, "electrons": "14 σ, 12 π, 4 δ", "spin": 0, "S²": 0.0, "highest_filled_level_eV": -5.95, "dipole_D": 0.64, "starts_tried": 5}, {"distance_Å": 0.25, "screening": 0.238, "electrons": "14 σ, 12 π, 4 δ", "spin": 0, "S²": 0.0, "highest_filled_level_eV": -5.99, "dipole_D": 0.72, "starts_tried": 5}, {"distance_Å": 0.3, "screening": 0.183, "electrons": "14 σ, 12 π, 4 δ", "spin": 0, "S²": 0.0, "highest_filled_level_eV": -6.03, "dipole_D": 0.8, "starts_tried": 5}, {"distance_Å": 0.35, "screening": 0.141, "electrons": "14 σ, 12 π, 4 δ", "spin": 0, "S²": 0.0, "highest_filled_level_eV": -6.09, "dipole_D": 0.87, "starts_tried": 5}, {"distance_Å": 0.4, "screening": 0.11, "electrons": "14 σ, 12 π, 4 δ", "spin": 0, "S²": 0.0, "highest_filled_level_eV": -6.14, "dipole_D": 0.94, "starts_tried": 5}, {"distance_Å": 0.45, "screening": 0.0861, "electrons": "14 σ, 12 π, 4 δ", "spin": 0, "S²": 0.0, "highest_filled_level_eV": -6.19, "dipole_D": 1.02, "starts_tried": 5}, {"distance_Å": 0.5, "screening": 0.0681, "electrons": "14 σ, 12 π, 4 δ", "spin": 0, "S²": 0.0, "highest_filled_level_eV": -6.22, "dipole_D": 1.09, "starts_tried": 5}, {"distance_Å": 0.6, "screening": 0.0431, "electrons": "14 σ, 12 π, 4 δ", "spin": 0, "S²": 0.0, "highest_filled_level_eV": -6.23, "dipole_D": 1.25, "starts_tried": 5}, {"distance_Å": 0.7, "screening": 0.0267, "electrons": "14 σ, 12 π, 4 δ", "spin": 0, "S²": 0.0, "highest_filled_level_eV": -6.18, "dipole_D": 1.4, "starts_tried": 5}, {"distance_Å": 0.8, "screening": 0.0152, "electrons": "14 σ, 12 π, 4 δ", "spin": 0, "S²": 0.0, "highest_filled_level_eV": -6.1, "dipole_D": 1.56, "starts_tried": 5}, {"distance_Å": 0.9, "screening": 0.00685, "electrons": "14 σ, 12 π, 4 δ", "spin": 0, "S²": 0.0, "highest_filled_level_eV": -6.0, "dipole_D": 1.71, "starts_tried": 5}, {"distance_Å": 1.0, "screening": 0.00078, "electrons": "14 σ, 12 π, 4 δ", "spin": 0, "S²": 0.0, "highest_filled_level_eV": -5.89, "dipole_D": 1.85, "starts_tried": 6}, {"distance_Å": 1.1, "screening": -0.00357, "electrons": "14 σ, 12 π, 4 δ", "spin": 0, "S²": 0.0, "highest_filled_level_eV": -5.78, "dipole_D": 1.97, "starts_tried": 6}, {"distance_Å": 1.2, "screening": -0.00661, "electrons": "14 σ, 12 π, 4 δ", "spin": 0, "S²": 0.0, "highest_filled_level_eV": -5.69, "dipole_D": 2.08, "starts_tried": 10}]}, "convergence_with_the_basis": [{"distance_Å": 0.07, "r²SCAN_eV": {"double_zeta": 3617.6, "triple_zeta": 3616.4, "quadruple_zeta": 3616.3}, "triple_over_quadruple_in_%": 0.0}, {"distance_Å": 0.3, "r²SCAN_eV": {"double_zeta": 255.7, "triple_zeta": 255.0, "quadruple_zeta": 254.8}, "triple_over_quadruple_in_%": 0.1}, {"distance_Å": 0.6, "r²SCAN_eV": {"double_zeta": 30.27, "triple_zeta": 30.01, "quadruple_zeta": 29.92}, "triple_over_quadruple_in_%": 0.3}, {"distance_Å": 0.9, "r²SCAN_eV": {"double_zeta": 3.266, "triple_zeta": 3.178, "quadruple_zeta": 3.141}, "triple_over_quadruple_in_%": 1.2}], "against_VASP": {"about": "How close VASP's PAW files can come. These are other runs than those above: r²SCAN without spin and with Fermi smearing of 0.3 eV, for the pair and its atoms, so that both codes treat spin and occupations alike. The values are free energies. VASP had its PBE-made files, a cubic box of 11 Å and the stated cutoff. Its error is against PySCF with all electrons, and includes those of its frozen cores, its overlapping spheres, its cutoff and its box, and that of PySCF's basis. The box's reached 3.5% in tests with Cs, at 3 eV. VASP's error is given as a percentage only where the all-electron repulsion is over 3 eV. A null is a run that didn't converge or finish, as VASP's may not where its spheres overlap far.", "values": [{"distance_Å": 0.35, "all_electrons_eV": 167.7, "VASP_eV": {"H and Cu at 400 eV": 170.9, "H and Cu_pv at 400 eV": 225.8, "H_h_GW and Cu_sv_GW at 900 eV": 244.0}, "error_in_%": {"H and Cu at 400 eV": 1.9, "H and Cu_pv at 400 eV": 34.7, "H_h_GW and Cu_sv_GW at 900 eV": 45.5}}, {"distance_Å": 0.4, "all_electrons_eV": 113.7, "VASP_eV": {"H and Cu at 400 eV": 124.6, "H and Cu_pv at 400 eV": 159.3, "H_h_GW and Cu_sv_GW at 900 eV": 170.0}, "error_in_%": {"H and Cu at 400 eV": 9.6, "H and Cu_pv at 400 eV": 40.1, "H_h_GW and Cu_sv_GW at 900 eV": 49.4}}, {"distance_Å": 0.45, "all_electrons_eV": 79.07, "VASP_eV": {"H and Cu at 400 eV": 91.29, "H and Cu_pv at 400 eV": 112.8, "H_h_GW and Cu_sv_GW at 900 eV": 118.4}, "error_in_%": {"H and Cu at 400 eV": 15.4, "H and Cu_pv at 400 eV": 42.7, "H_h_GW and Cu_sv_GW at 900 eV": 49.8}}, {"distance_Å": 0.5, "all_electrons_eV": 56.09, "VASP_eV": {"H and Cu at 400 eV": 66.94, "H and Cu_pv at 400 eV": 79.91, "H_h_GW and Cu_sv_GW at 900 eV": 82.34}, "error_in_%": {"H and Cu at 400 eV": 19.4, "H and Cu_pv at 400 eV": 42.5, "H_h_GW and Cu_sv_GW at 900 eV": 46.8}}, {"distance_Å": 0.6, "all_electrons_eV": 29.22, "VASP_eV": {"H and Cu at 400 eV": 35.6, "H and Cu_pv at 400 eV": 39.72, "H_h_GW and Cu_sv_GW at 900 eV": 39.34}, "error_in_%": {"H and Cu at 400 eV": 21.9, "H and Cu_pv at 400 eV": 36.0, "H_h_GW and Cu_sv_GW at 900 eV": 34.7}}, {"distance_Å": 0.7, "all_electrons_eV": 15.15, "VASP_eV": {"H and Cu at 400 eV": 18.13, "H and Cu_pv at 400 eV": 19.13, "H_h_GW and Cu_sv_GW at 900 eV": 18.3}, "error_in_%": {"H and Cu at 400 eV": 19.6, "H and Cu_pv at 400 eV": 26.3, "H_h_GW and Cu_sv_GW at 900 eV": 20.7}}, {"distance_Å": 0.8, "all_electrons_eV": 7.145, "VASP_eV": {"H and Cu at 400 eV": 8.279, "H and Cu_pv at 400 eV": 8.447, "H_h_GW and Cu_sv_GW at 900 eV": 7.867}, "error_in_%": {"H and Cu at 400 eV": 15.9, "H and Cu_pv at 400 eV": 18.2, "H_h_GW and Cu_sv_GW at 900 eV": 10.1}}, {"distance_Å": 0.9, "all_electrons_eV": 2.386, "VASP_eV": {"H and Cu at 400 eV": 2.738, "H and Cu_pv at 400 eV": 2.794, "H_h_GW and Cu_sv_GW at 900 eV": 2.478}}, {"distance_Å": 1.0, "all_electrons_eV": -0.467, "VASP_eV": {"H and Cu at 400 eV": -0.366, "H and Cu_pv at 400 eV": -0.338, "H_h_GW and Cu_sv_GW at 900 eV": -0.472}}, {"distance_Å": 1.1, "all_electrons_eV": -2.149, "VASP_eV": {"H and Cu at 400 eV": -2.103, "H and Cu_pv at 400 eV": -2.085, "H_h_GW and Cu_sv_GW at 900 eV": -2.156}}, {"distance_Å": 1.2, "all_electrons_eV": -3.095, "VASP_eV": {"H and Cu at 400 eV": -3.061, "H and Cu_pv at 400 eV": -3.067, "H_h_GW and Cu_sv_GW at 900 eV": -3.1}}, {"distance_Å": 1.3, "all_electrons_eV": -3.573, "VASP_eV": {"H and Cu at 400 eV": -3.546, "H and Cu_pv at 400 eV": -3.548, "H_h_GW and Cu_sv_GW at 900 eV": -3.579}}, {"distance_Å": 1.4, "all_electrons_eV": -3.753, "VASP_eV": {"H and Cu at 400 eV": -3.736, "H and Cu_pv at 400 eV": -3.739, "H_h_GW and Cu_sv_GW at 900 eV": -3.758}}]}, "run_times": ["a free atom's levels in PySCF, in r²SCAN and then Hartree–Fock, to choose its frozen core, 2 runs (1 atoms): 2 to 3 s each on 16 vCPUs (AMD EPYC).", "all-electron runs of a free atom in PySCF: a search of its configurations in r²SCAN, and then LDA, PBE0, ωB97M-V, Hartree–Fock, MP2 and CCSD(T), 2 runs (1 atoms): 9 to 70 s each on 16 vCPUs (AMD EPYC).", "all-electron runs of the pair at each distance in PySCF: a search of its configurations in r²SCAN, and then LDA, PBE0, ωB97M-V, Hartree–Fock, MP2 and CCSD(T) (2 atoms): 799 s on 16 vCPUs (AMD EPYC).", "a search of the pair's configurations, in all-electron Hartree–Fock in PySCF (2 atoms): 153 s on 16 vCPUs (AMD EPYC).", "all-electron runs of a free atom in PySCF, from each high-spin filling of its s and d orbitals: r²SCAN, LDA, PBE0, ωB97M-V, Hartree–Fock, MP2 and CCSD(T) (1 atoms): 85 s on 16 vCPUs (AMD EPYC).", "all-electron r²SCAN single points without spin in PySCF, of the pair and its atoms (2 atoms): 30 s on 16 vCPUs (AMD EPYC)."]}